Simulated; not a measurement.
{"formula": "Rb5I3Br2", "space_group": "C2/m", "property": "Bader charges", "method": {"name": "r²SCAN+rVV10, with Bader's analysis of the density", "program": "our DFT code", "known_error": "In our tests on over 100 crystals, our DFT code's and VASP's mean charges of an element differed by 0.01 e in the median, and by about 0.3 e at most, in perchlorates, where our DFT code's match a calculation with all the electrons."}, "notes": ["A Bader charge is not an oxidation state: in a salt it's usually smaller, and in an alloy it also counts how the atoms share the space.", "Our own script averages the atoms' charges, and gives any maximum of the density on a bond between two like atoms of a non-metal or metalloid to those atoms.", "The values leave out spin–orbit coupling.", "The remaining notes are on the crystal's structure and ground state.", "The gap of a halide in r²SCAN+rVV10 is typically 25 to 35% too narrow, by our tests.", "With spin–orbit coupling a gap in r²SCAN+rVV10 is usually too narrow, so it needn't be nearer the real one than the gap without."], "values": {"mean_charges_e": {"Rb": 0.83, "I": -0.82, "Br": -0.85}, "mean_basin_volumes_Å3": {"Rb": 30.4, "I": 62.9, "Br": 50.7}}, "structure": {"cell": {"a": 16.667, "b": 5.039, "c": 12.332, "beta": 119.51}, "sites": [["Rb", "2a", 0, 0, 0], ["Rb", "4i", 0.1955, 0, 0.8162], ["Rb", "4i", 0.4039, 0, 0.6118], ["I", "2c", 0, 0, 0.5], ["I", "4i", 0.2071, 0, 0.2971], ["Br", "4i", 0.4022, 0, 0.0944]], "relaxed_in": "r²SCAN+rVV10", "starting_structure": "a calculated one from the Alexandria database"}, "ground_state": {"method": "r²SCAN+rVV10", "program": "our DFT code", "energy_above_hull_meV_per_atom": 7, "magnetic_order": "none"}, "run_times": {"this_property": ["Our DFT code, r²SCAN+rVV10 single point with Bader charges (10 atoms, 108 k-points): 8 s on 16 vCPUs (AMD EPYC)."]}}